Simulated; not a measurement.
{"property": "hyperfine couplings of a paramagnetic defect, as ESR and ENDOR would see them", "host": "monoclinic HfO₂", "formula": "HfO2", "defect": "Mg on a site of Hf next to S on a site of O", "symbol": "Mg_Hf–S_O", "charge": 1, "spin_S": "1/2", "lies_on": "site 2 of O's 2 kinds (3 Hf at a mean 2.08 Å in the crystal)", "method": "Every coupling is calculated by DFT, and not measured, in the plane-wave PAW program VASP 6.6.1 (a patched build), with the tensors as in Szász, Hornos, Marsman and Gali (Phys. Rev. B 88, 075202). Each is under its method's name: the screened hybrid HSE06; DD-PBE0, an unscreened hybrid with a share of 1/ε∞ = 0.22 of exact exchange (with ε∞ from r²SCAN in our DFT code); the meta-GGA r²SCAN; or the GGA PBEsol. With less exact exchange a trapped carrier tends to spread further. The cell has 144 sites, on r²SCAN's lattice from our DFT code, with the Γ point alone, a cutoff of 405 eV and the PAW files Hf_sv, Mg_pv, O and S_GW. The starting structure and the spin came from an earlier search over sites, shapes and spins, in r²SCAN and HSE06 in our DFT code. HSE06 relaxed it at that spin, aiming at forces under 0.05 eV/Å. Each method was then made self-consistent at that one structure and spin, from HSE06's orbitals. The contact term includes VASP's perturbative term for the core's polarisation at O, which VASP finds with a GGA's potential in every method. It leaves out the frozen core's polarisation at Hf, Mg and S. No quadrupole coupling is given for Hf, as the field gradient there depends too much on the PAW file or on spin–orbit coupling. The calculation is scalar-relativistic, with no spin–orbit coupling, and so has no g shift and no orbital term. It has no vibrations either. Nuclear spins, moments and abundances are from EasySpin's table, after Stone (IAEA INDC(NDS)-0658 and 0650).", "lab_check": "For nuclei other than transition-metal guests' own, the method passed its check against 73 measured couplings of 45 centres: HSE06's median error in a coupling's size was 7%, with 65 within 30%. DD-PBE0's was 7%, r²SCAN's 10% and PBEsol's 19%. HSE06's median error in 16 measured quadrupole couplings' sizes was 8%, and 58 of 71 centres had the point group of their source's model. Signs weren't checked, and many of the measured values were read from abstracts or from others' tables. Another 8 measured centres have no finished calculation.", "known_error": "In tests in HSE06 on a few centres, the largest coupling of the atom with the most spin changed by up to 7% in a cell twice as large (5 centres, in SiC, AlN, Si₃N₄ and HfO₂), by up to 3% with a higher cutoff and finer grids (9 centres), and by under 1% when relaxed further (10). In the first two of those tests, weaker couplings changed by up to 11% and 6%. All of those were at the Γ point. For five more centres in smaller cells of InGaZnO₄, In₂O₃ and ZnO, three of them at a mean-value point, the higher cutoff and finer grids changed none by over 4%. In narrower gaps the spin reaches further, and the errors are larger: for Se⁺ in Si, in PBEsol, 512 sites on a mesh changed the nearest Si's coupling by about 20%, and a weaker one by over a factor of two. Each PAW file was tested on a few small radicals or free ions, against all-electron X2C in PySCF in the same functional, with the coupling's operator by our own code. Each isotope below has VASP's error in a for the worst test with s-like spin, and for the worst with pure p or d spin, whose a comes from polarisation alone, where there was such a test. Those errors are percentages of the all-electron HSE06 value, and a positive one lies on the side away from zero. With p or d spin, much of r²SCAN's and PBEsol's difference from HSE06 in a is this error in the core's treatment, so b and the atoms' spins compare the functionals more fairly. The field gradients weren't tested in that way. Quadrupole couplings of B, Zn, Ga, Ge and In may be somewhat off. Searching 61 defects again, with three times the random moves, found a lower state at 7 of their 183 stable charges (4%).", "definitions": "Couplings are for H = S·A·I, with the state's whole spin S, and include the sign of the isotope's magnetic moment. The isotropic part a is the contact term. The axial part b is half of the dipolar principal value of largest size, so an axial tensor has a + 2b along its axis and a − b across it. At g = 2, 28.0 MHz splits a line by 1 mT. Vzz is the electric field gradient's principal value of largest size, and η is |Vxx − Vyy|/|Vzz|. In the methods other than HSE06, b and Vzz are from the principal values whose axes lie nearest to HSE06's. An atom's spin is the net spin, in electrons, of all the space that is nearer to it than to any other atom, so a vacancy's is shared among its neighbours. The parts by angular momentum are those within its PAW sphere, which misses much of a diffuse orbital and can take in some of a neighbour's. Places are in Å from the defect's middle. They and the axes are in the Cartesian frame of the primitive cell below. A small v is a vacancy.", "notes": ["In the search this charge was never the lowest, at any Fermi level in the gap, so it would be seen only out of equilibrium, as after light or irradiation."], "structure_in_HSE06": {"in_words": "One S lies between the sites, with 1 O at 1.61 Å, 1 Mg at 2.43 Å and 2 Hf at 2.70 to 2.95 Å. One Mg lies 0.48 Å from a 7-fold site of Hf, with 6 O at 2.00 to 2.47 Å and 1 S at 2.43 Å. A 3-fold site of O is empty, 1.50 Å from the S and 2.40 Å from the Mg. Those two atoms are 2.43 Å apart.", "atoms_as_element_x_y_z_spin": ["S 0.74 0.30 -0.72 0.61", "Mg -1.46 0.35 0.28 0.00", "O 0.33 1.84 -0.52 0.11", "O -2.71 1.59 1.22 0.00", "O -2.18 -1.17 1.41 0.00", "O -1.77 -1.09 -1.26 0.02", "O -0.27 1.02 1.98 0.01", "O -2.11 1.52 -1.47 0.00", "O 2.71 -1.11 1.27 0.03", "Hf 1.43 0.10 2.45 0.01", "Hf 2.00 -2.34 -0.35 0.01", "O 1.14 -1.55 -2.13 0.06", "O 0.62 1.13 -3.15 0.09", "O 0.14 -3.12 -0.44 0.00", "Hf 2.35 0.03 -2.87 0.00", "O 0.29 -1.50 2.99 0.00", "O 3.06 1.55 -1.49 0.00", "O 2.52 1.58 1.14 0.02"]}, "spin_on_all_atoms_by_element": {"HSE06": {"Hf": 0.03, "Mg": 0.0, "O": 0.37, "S": 0.61}, "DD-PBE0": {"Hf": 0.03, "Mg": 0.0, "O": 0.37, "S": 0.6}, "r²SCAN": {"Hf": 0.03, "Mg": 0.0, "O": 0.4, "S": 0.58}, "PBEsol": {"Hf": 0.04, "Mg": 0.0, "O": 0.43, "S": 0.53}}, "isotopes": {"³³S": {"I": "3/2", "γ/2π_MHz/T": 3.272, "Q_barn": -0.0678, "natural_abundance_percent": 0.76, "tests_on_radicals": {"with s-like spin": {"all_electron_a_in_HSE06_MHz": 230, "VASP's_error_percent": {"HSE06": 1, "r²SCAN": -3, "PBEsol": 3}}, "with pure p spin": {"all_electron_a_in_HSE06_MHz": 34.3, "VASP's_error_percent": {"HSE06": -1, "r²SCAN": -18, "PBEsol": 18}}, "VASP's_error_in_b_in_HSE06_percent": 0}}, "²⁵Mg": {"I": "5/2", "γ/2π_MHz/T": -2.608, "Q_barn": 0.199, "natural_abundance_percent": 10.0, "tests_on_radicals": {"with s-like spin": {"all_electron_a_in_HSE06_MHz": -177, "VASP's_error_percent": {"HSE06": 0, "r²SCAN": -6, "PBEsol": 0}}, "VASP's_error_in_b_in_HSE06_percent": 1}}, "¹⁷O": {"I": "5/2", "γ/2π_MHz/T": -5.774, "Q_barn": -0.0256, "natural_abundance_percent": 0.038, "tests_on_radicals": {"with s-like spin": {"all_electron_a_in_HSE06_MHz": -275, "VASP's_error_percent": {"HSE06": 3, "r²SCAN": 15, "PBEsol": 6}}, "with pure p spin": {"all_electron_a_in_HSE06_MHz": -58.8, "VASP's_error_percent": {"HSE06": 5, "r²SCAN": 69, "PBEsol": 19}}, "VASP's_error_in_b_in_HSE06_percent": 2}}, "¹⁷⁷Hf": {"I": "7/2", "γ/2π_MHz/T": 1.728, "Q_barn": 3.37, "natural_abundance_percent": 18.6, "tests_on_radicals": {"with pure d spin": "none", "with s-like spin": {"all_electron_a_in_HSE06_MHz": 511, "VASP's_error_percent": {"HSE06": 10, "r²SCAN": 10, "PBEsol": 12}}, "VASP's_error_in_b_in_HSE06_percent": -7}}}, "about_the_shells": "No symmetry was imposed on the runs. The approximate point group has those of the crystal's operations that keep the nearby atoms within 0.07 Å (0.2 Å in a flexible network, if its bonds match), and the main spins and their couplings within 15%, in HSE06 or on a mesh if one was run. Spins and tensors are averaged over it, since the supercell and its k-point often have less symmetry than the defect. Where they split like nuclei by more than that, the group found is too low. A shell is the nuclei of one element that lie about as far from the defect's middle and whose principal values match within about 5% of the largest, by symmetry or by chance. Its values are their mean, and its place, neighbours and axis are those of one of them. Only the defect's own atoms, those with the most spin and the most strongly coupled are given, and none that lies nearly as close to the defect's image in the next cell. The values are for one frozen structure, whose spin can be gathered on fewer atoms than ESR finds. A real centre that hops or tunnels between like distortions shows their average, and one on another of the host's sites may differ.", "approximate_point_group": "C1", "shells": [{"nucleus": "³³S", "count": 1, "role": "the defect's own and the one with the most spin in HSE06", "place_Å": "0.74 0.30 -0.72", "neighbours": "1 O at 1.61 Å, 1 Mg at 2.43 Å and 2 Hf at 2.70 to 2.95 Å", "spin_on_each_atom": {"HSE06": 0.608, "DD-PBE0": 0.601, "r²SCAN": 0.576, "PBEsol": 0.53}, "spin_in_its_sphere_in_HSE06": {"s": 0.027, "p": 0.392, "d": 0.007}, "isotropic_a_MHz": {"HSE06": 91.3, "DD-PBE0": 88.4, "r²SCAN": 122, "PBEsol": 89.4}, "axial_b_MHz": {"HSE06": 67.2, "DD-PBE0": 66.5, "r²SCAN": 63.5, "PBEsol": 57.6}, "principal_values_in_HSE06_MHz": [226, 26.0, 22.2], "axis_of_b_in_HSE06": "0.47 0.03 0.88", "quadrupole_coupling_eQVzz/h_MHz": {"HSE06": 52.3, "DD-PBE0": 52.0, "r²SCAN": 49.9, "PBEsol": 47.5}, "η_in_HSE06": 0.64}, {"nucleus": "²⁵Mg", "count": 1, "role": "the defect's own", "place_Å": "-1.46 0.35 0.28", "from_the_nearest_atom_with_the_most_spin_Å": 2.43, "neighbours": "6 O at 2.00 to 2.47 Å and 1 S at 2.43 Å", "spin_on_each_atom": {"HSE06": -0.001, "DD-PBE0": -0.001, "r²SCAN": -0.002, "PBEsol": 0.0}, "isotropic_a_MHz": {"HSE06": 1.16, "DD-PBE0": 1.14, "r²SCAN": 1.33, "PBEsol": 1.0}, "axial_b_MHz": {"HSE06": -0.17, "DD-PBE0": -0.17, "r²SCAN": -0.15, "PBEsol": -0.16}, "principal_values_in_HSE06_MHz": [1.36, 1.3, 0.81], "axis_of_b_in_HSE06": "0.77 0.21 -0.60", "quadrupole_coupling_eQVzz/h_MHz": {"HSE06": -7.91, "DD-PBE0": -7.86, "r²SCAN": -7.98, "PBEsol": -7.46}, "η_in_HSE06": 0.9}, {"nucleus": "¹⁷O", "count": 1, "place_Å": "0.62 1.13 -3.15", "from_the_nearest_atom_with_the_most_spin_Å": 2.57, "neighbours": "3 Hf at 2.06 to 2.16 Å", "spin_on_each_atom": {"HSE06": 0.088, "DD-PBE0": 0.089, "r²SCAN": 0.094, "PBEsol": 0.098}, "spin_in_its_sphere_in_HSE06": {"s": 0.004, "p": 0.073}, "isotropic_a_MHz": {"HSE06": -27.2, "DD-PBE0": -26.5, "r²SCAN": -30.8, "PBEsol": -20.8}, "core's_part_of_a_in_HSE06_MHz": 11.9, "axial_b_MHz": {"HSE06": -14.4, "DD-PBE0": -14.5, "r²SCAN": -15.2, "PBEsol": -15.0}, "principal_values_in_HSE06_MHz": [-56.0, -12.9, -12.8], "axis_of_b_in_HSE06": "-0.16 -0.46 0.87", "quadrupole_coupling_eQVzz/h_MHz": {"HSE06": 1.23, "DD-PBE0": 1.21, "r²SCAN": 1.16, "PBEsol": 1.17}, "η_in_HSE06": 0.57}, {"nucleus": "¹⁷O", "count": 1, "place_Å": "0.33 1.84 -0.52", "from_the_nearest_atom_with_the_most_spin_Å": 1.61, "neighbours": "1 S at 1.61 Å, 2 Hf at 2.15 to 2.31 Å and 1 Mg at 2.47 Å", "spin_on_each_atom": {"HSE06": 0.112, "DD-PBE0": 0.112, "r²SCAN": 0.113, "PBEsol": 0.111}, "spin_in_its_sphere_in_HSE06": {"s": 0.002, "p": 0.09}, "isotropic_a_MHz": {"HSE06": -11.1, "DD-PBE0": -10.4, "r²SCAN": -18.7, "PBEsol": -7.13}, "core's_part_of_a_in_HSE06_MHz": 15.9, "axial_b_MHz": {"HSE06": -20.4, "DD-PBE0": -20.3, "r²SCAN": -19.8, "PBEsol": -18.7}, "principal_values_in_HSE06_MHz": [-51.9, 10.1, 8.52], "axis_of_b_in_HSE06": "0.36 0.36 0.86", "quadrupole_coupling_eQVzz/h_MHz": {"HSE06": -8.89, "DD-PBE0": -8.85, "r²SCAN": -8.84, "PBEsol": -8.11}, "η_in_HSE06": 0.48}, {"nucleus": "¹⁷O", "count": 1, "place_Å": "1.14 -1.55 -2.13", "from_the_nearest_atom_with_the_most_spin_Å": 2.36, "neighbours": "3 Hf at 2.07 to 2.13 Å and 1 S at 2.36 Å", "spin_on_each_atom": {"HSE06": 0.059, "DD-PBE0": 0.059, "r²SCAN": 0.062, "PBEsol": 0.062}, "spin_in_its_sphere_in_HSE06": {"s": 0.002, "p": 0.047}, "isotropic_a_MHz": {"HSE06": -16.1, "DD-PBE0": -15.6, "r²SCAN": -17.5, "PBEsol": -11.9}, "core's_part_of_a_in_HSE06_MHz": 7.67, "axial_b_MHz": {"HSE06": -9.98, "DD-PBE0": -10.0, "r²SCAN": -10.4, "PBEsol": -9.56}, "principal_values_in_HSE06_MHz": [-36.0, -6.49, -5.65], "axis_of_b_in_HSE06": "-0.41 0.85 0.35", "quadrupole_coupling_eQVzz/h_MHz": {"HSE06": -1.3, "DD-PBE0": -1.35, "r²SCAN": -1.57, "PBEsol": -1.62}, "η_in_HSE06": 0.69}, {"nucleus": "¹⁷⁷Hf", "count": 1, "place_Å": "2.03 3.14 -0.26", "from_the_nearest_atom_with_the_most_spin_Å": 3.15, "neighbours": "7 O at 2.02 to 2.25 Å and 1 S at 3.15 Å", "spin_on_each_atom": {"HSE06": 0.003, "DD-PBE0": 0.003, "r²SCAN": 0.003, "PBEsol": 0.004}, "spin_in_its_sphere_in_HSE06": {"p": 0.001, "d": 0.002}, "isotropic_a_MHz": {"HSE06": 12.4, "DD-PBE0": 12.6, "r²SCAN": 13.5, "PBEsol": 14.6}, "axial_b_MHz": {"HSE06": 1.3, "DD-PBE0": 1.32, "r²SCAN": 1.36, "PBEsol": 1.44}, "principal_values_in_HSE06_MHz": [15.0, 11.2, 10.9], "axis_of_b_in_HSE06": "0.85 0.50 -0.15"}, {"nucleus": "¹⁷O", "count": 1, "place_Å": "2.71 -1.11 1.27", "from_the_nearest_atom_with_the_most_spin_Å": 3.14, "neighbours": "4 Hf at 2.12 to 2.37 Å", "spin_on_each_atom": {"HSE06": 0.029, "DD-PBE0": 0.029, "r²SCAN": 0.03, "PBEsol": 0.032}, "spin_in_its_sphere_in_HSE06": {"s": 0.001, "p": 0.019}, "isotropic_a_MHz": {"HSE06": -6.02, "DD-PBE0": -5.81, "r²SCAN": -7.47, "PBEsol": -4.42}, "core's_part_of_a_in_HSE06_MHz": 3.25, "axial_b_MHz": {"HSE06": -4.1, "DD-PBE0": -4.14, "r²SCAN": -4.37, "PBEsol": -4.34}, "principal_values_in_HSE06_MHz": [-14.2, -1.94, -1.91], "axis_of_b_in_HSE06": "0.68 -0.46 0.57", "quadrupole_coupling_eQVzz/h_MHz": {"HSE06": -1.02, "DD-PBE0": -1.03, "r²SCAN": -1.08, "PBEsol": -0.97}, "η_in_HSE06": 0.38}, {"nucleus": "¹⁷O", "count": 1, "place_Å": "-1.77 -1.09 -1.26", "from_the_nearest_atom_with_the_most_spin_Å": 2.92, "neighbours": "3 Hf at 2.10 to 2.18 Å and 1 Mg at 2.13 Å", "spin_on_each_atom": {"HSE06": 0.018, "DD-PBE0": 0.018, "r²SCAN": 0.023, "PBEsol": 0.025}, "spin_in_its_sphere_in_HSE06": {"s": 0.001, "p": 0.014}, "isotropic_a_MHz": {"HSE06": -7.67, "DD-PBE0": -7.52, "r²SCAN": -9.04, "PBEsol": -6.89}, "core's_part_of_a_in_HSE06_MHz": 2.23, "axial_b_MHz": {"HSE06": -3.01, "DD-PBE0": -3.05, "r²SCAN": -3.81, "PBEsol": -3.84}, "principal_values_in_HSE06_MHz": [-13.7, -4.72, -4.61], "axis_of_b_in_HSE06": "0.82 0.56 0.13", "quadrupole_coupling_eQVzz/h_MHz": {"HSE06": 1.23, "DD-PBE0": 1.22, "r²SCAN": 1.14, "PBEsol": 1.01}, "η_in_HSE06": 0.95}], "agreement_between_methods": {"about": "Each is against HSE06. The overlap is 1 − Σ|s − s′|/Σ(|s| + |s′|) over all atoms, and is 1 where their spins are the same. The counts and the mean are over the shells above that have a principal value of 5 MHz or more in HSE06, and the mean is of the changes' sizes, in the principal value whose axis lies nearest to that of HSE06's largest. DD-PBE0 has nearly HSE06's share of exact exchange in this host, so their agreement is little test.", "DD-PBE0": {"overlap_of_the_atoms'_spins": 0.99, "shells_with_the_same_sign_of_a": "7 of 7", "same_strongest_shell": true, "mean_change_in_the_largest_principal_value_percent": 1}, "r²SCAN": {"overlap_of_the_atoms'_spins": 0.97, "shells_with_the_same_sign_of_a": "7 of 7", "same_strongest_shell": true, "mean_change_in_the_largest_principal_value_percent": 12}, "PBEsol": {"overlap_of_the_atoms'_spins": 0.92, "shells_with_the_same_sign_of_a": "7 of 7", "same_strongest_shell": true, "mean_change_in_the_largest_principal_value_percent": 11}}, "host_crystal": {"space_group": "P2_1/c", "primitive_cell_Å": ["5.1136 0.0000 -0.0068", "0.0000 5.1816 0.0000", "-0.8647 0.0000 5.2237"], "supercell_matrix": [[-1, 2, -1], [1, 2, 1], [2, -1, -1]], "nearest_image_Å": 12.4}, "run_times": ["a rough start in PBEsol or PBEsol+U, an HSE06 relaxation, and the couplings in HSE06 and then in the three other methods, in VASP (144 atoms): 6,871 s on 16 vCPUs (AMD EPYC)."]}